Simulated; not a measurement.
{"material": "YRh₂ on AlN(000-1)", "family": "contacts to nitride semiconductors", "design": {"semiconductor": "AlN", "face": "(000-1)", "contact": "YRh2"}, "name": "YRh₂ on AlN(000-1)", "semiconductor": "AlN", "semiconductor_face": "(000-1)", "contact": "YRh2", "contact_structure": "relaxed from COD 1537870", "contact_space_group": "Fd-3m", "spin": "none, so any magnetic order is left out", "terminating_element": null, "segregated_element": null, "method": "Periodic cells of alternating semiconductor and contact, each with two interfaces and its own orientation of the contact, which takes the strain. The learned potential PET-MAD chose each cell's endings and arrangement. Our DFT code then relaxed all but the semiconductor's middle in r²SCAN (PAW, 480 eV). A barrier joins r²SCAN's Fermi level to the bulk's HSE06 band edges through the electrostatic potential in that middle, with spin–orbit coupling in the valence edge. It is the named face's, and the interface energy is the mean of that face's and the opposite one's. The interface energy is against the bulk semiconductor and the strained contact, whose strain energy is the learned potential's, at the chemical potentials given, which are in the middle of any range that is left free, and against the pure element for any added atoms. That with no reservoir has each cell at the potentials that favour it least, of those that the two crystals allow. A relaxation has settled once its forces are under 0.12 eV/Å and the next step promises under 0.03 eV, or once they are under 0.35 eV/Å and two steps have gained under 0.03 eV.", "check_against_measurements": {"summary": "This method failed its comparison with measurements on such contacts. Against published electron barriers of 13 contacts on GaN and AlN, it was 1.16 eV off (root mean square), though studies of n-type and p-type layers differ by more than that among themselves. Within one study, the difference between two contacts was 1.00 eV off, which is worse than the 0.42 eV of predicting none. AlGaN₂, BN, most compounds and interface energies are unchecked. That comparison came before the search was made to favour stoichiometric faces, and a rerun of most of its cases was still worse than predicting none. The calculated gaps of GaN and AlN are 3.15 and 5.61 eV, against a measured 3.43 (Liu et al., MRS Proceedings) and 6.02 (Physical Review B 82, 075208, 2010). So these values are this method's, and aren't known to be a real contact's.", "properties": {}}, "notes": ["with one cell, the barrier is that of the arrangement found, and another search could give a different one", "on this polar face the barrier is rough, as the potential's slope in the semiconductor's middle is followed in a straight line to the face", "every interface is clean and at 0 K; the search lets the outer 3 to 4 Å of each crystal mix, which for a reactive metal can take up most or all of the contact, as that may be only 11 Å thick", "the search is short and can miss the lowest arrangement, and the barriers have no image lowering or band bending", "the k-mesh is shifted to leave out the zone's centre, so states at a band's very edge aren't sampled; a negative barrier means that the Fermi level lies in the band, and its size is rough", "VASP supplied the band edges' small steps from the k-mesh to the true extrema, and the spin–orbit shift", "in choosing the cells, any more or less N than a stoichiometric face has was priced at whichever end of the semiconductor's range of chemical potentials favours it least", "the search could add or remove outer atoms, so the element that meets the contact needn't be the one that usually ends this face"], "electron_barrier_eV": 1.79, "hole_barrier_eV": 3.81, "hse06_band_gap_eV": 5.61, "interface_energy_J_per_m2": 1.62, "interface_energy_with_no_reservoir_J_per_m2": 2.0, "values_are": "means over the cells", "cells_without_a_result": 0, "barrier_standard_error_eV": 0.27, "barrier_standard_error_is": "from the 0.27 eV by which such a contact's cells usually scatter", "chemical_potentials_against_the_elements_eV": {"Al": -1.63, "N": -1.63, "Y": -1.18, "Rh": -0.59}, "cells": [{"contact_face": "(111)", "contact_strains_percent": [1.5, 1.5], "area_angstrom2": 25.1, "formula": "Al26N26Rh12Y7", "electron_barrier_eV": 1.79, "hole_barrier_eV": 3.81, "interface_energy_J_per_m2": 1.62, "rough_electron_barrier_at_the_opposite_face_eV": 2.97, "k_mesh": [6, 6, 1], "largest_force_eV_per_angstrom": 0.12, "relaxation_settled": true, "thickest_mixed_layer_angstrom": 0.0, "contact_atoms": 19, "contact_atoms_over_3.6_angstrom_from_the_semiconductors": 12, "structure_from_the_learned_potential": {"lattice_angstrom": [[4.659, 2.69, 0.0], [-4.659, 2.69, 0.0], [0.179, 1.731, 35.541]], "species": ["Y", "Rh", "Rh", "Rh", "Y", "Al", "Al", "N", "N", "Al", "Al", "Al", "N", "N", "N", "Al", "Al", "Al", "N", "N", "N", "Al", "Al", "Al", "N", "N", "N", "Al", "Al", "Al", "N", "N", "N", "Al", "Al", "Al", "N", "N", "N", "Al", "Al", "Al", "N", "N", "N", "Al", "Al", "Al", "N", "N", "N", "Al", "Al", "Al", "N", "N", "N", "Y", "Rh", "Y", "Rh", "Rh", "Rh", "Y", "Rh", "Y", "Rh", "Rh", "Rh", "Y", "Rh"], "cartesian_positions_angstrom": [[-0.087, 0.08, -14.337], [-2.313, 1.473, -12.798], [2.369, 1.42, -12.778], [0.032, 2.827, -12.409], [0.011, 0.165, -11.084], [1.706, 2.618, -10.604], [-1.674, 2.621, -10.578], [2.984, 3.64, -9.698], [1.69, 0.958, -9.694], [1.569, 0.9, -7.862], [3.089, 3.585, -7.863], [0.001, 3.581, -7.265], [0.002, 0.032, -7.204], [-1.578, 2.666, -7.168], [1.58, 2.668, -7.164], [-1.598, 2.661, -5.252], [0.002, 0.058, -5.264], [1.602, 2.661, -5.25], [1.552, 0.894, -4.674], [-1.55, 0.895, -4.673], [0.001, 3.59, -4.8], [1.553, 0.897, -2.781], [-1.553, 0.897, -2.781], [0.0, 3.586, -2.781], [-1.553, 2.69, -2.193], [0.0, 0.0, -2.193], [1.553, 2.69, -2.193], [-1.553, 2.69, -0.294], [0.0, 0.0, -0.294], [1.553, 2.69, -0.294], [1.553, 0.897, 0.294], [-1.553, 0.897, 0.294], [0.0, 3.586, 0.294], [1.553, 0.897, 2.193], [-1.553, 0.897, 2.193], [0.0, 3.586, 2.193], [-1.553, 2.69, 2.781], [0.0, 0.0, 2.781], [1.553, 2.69, 2.781], [-1.552, 2.69, 4.671], [0.001, -0.0, 4.671], [1.554, 2.69, 4.671], [1.552, 0.896, 5.284], [-1.553, 0.897, 5.284], [0.0, 3.586, 5.285], [0.002, 3.584, 7.164], [1.549, 0.897, 7.163], [-1.552, 0.9, 7.164], [1.559, 2.689, 7.789], [-1.556, 2.695, 7.788], [-0.003, 5.375, 7.789], [1.596, 2.697, 9.656], [-1.579, 2.723, 9.654], [-0.016, 5.339, 9.656], [-1.55, 0.938, 10.337], [0.034, 3.562, 10.337], [1.515, 0.878, 10.338], [-0.004, 1.793, 12.012], [3.083, 1.789, 12.071], [-3.11, 1.792, 12.519], [-0.868, 3.127, 14.286], [1.576, 1.868, 14.299], [3.924, 3.064, 14.281], [-3.113, 1.796, 15.856], [-0.023, 1.794, 16.419], [3.103, 1.798, 16.914], [0.801, 3.14, 18.562], [0.794, 0.449, 18.571], [-1.549, 1.803, 18.601], [3.175, 1.799, 20.139], [-3.147, 1.784, 20.763]]}, "structure_relaxed_in_r2scan": {"lattice_angstrom": [[4.659, 2.69, 0.0], [-4.659, 2.69, 0.0], [0.106, 1.671, 35.455]], "species": ["Y", "Rh", "Rh", "Rh", "Y", "Al", "Al", "N", "N", "Al", "Al", "Al", "N", "N", "N", "Al", "Al", "Al", "N", "N", "N", "Al", "Al", "Al", "N", "N", "N", "Al", "Al", "Al", "N", "N", "N", "Al", "Al", "Al", "N", "N", "N", "Al", "Al", "Al", "N", "N", "N", "Al", "Al", "Al", "N", "N", "N", "Al", "Al", "Al", "N", "N", "N", "Y", "Rh", "Y", "Rh", "Rh", "Rh", "Y", "Rh", "Y", "Rh", "Rh", "Rh", "Y", "Rh"], "cartesian_positions_angstrom": [[-0.072, 0.105, -14.122], [-2.308, 1.482, -12.651], [2.372, 1.434, -12.63], [0.036, 2.8, -12.402], [0.012, 0.059, -10.83], [1.564, 2.694, -10.38], [-1.536, 2.704, -10.358], [2.981, 3.67, -9.638], [1.69, 0.983, -9.63], [1.569, 0.905, -7.784], [3.088, 3.593, -7.788], [-0.0, 3.576, -7.745], [-0.001, 0.002, -7.198], [-1.55, 2.688, -7.153], [1.55, 2.69, -7.152], [-1.551, 2.69, -5.265], [-0.0, -0.002, -5.283], [1.55, 2.692, -5.264], [1.55, 0.895, -4.678], [-1.55, 0.894, -4.677], [-0.001, 3.59, -4.668], [1.553, 0.897, -2.781], [-1.553, 0.897, -2.781], [0.0, 3.586, -2.781], [-1.553, 2.69, -2.193], [0.0, 0.0, -2.193], [1.553, 2.69, -2.193], [-1.553, 2.69, -0.294], [0.0, 0.0, -0.294], [1.553, 2.69, -0.294], [1.553, 0.897, 0.294], [-1.553, 0.897, 0.294], [0.0, 3.586, 0.294], [1.553, 0.897, 2.193], [-1.553, 0.897, 2.193], [0.0, 3.586, 2.193], [-1.553, 2.69, 2.781], [0.0, 0.0, 2.781], [1.553, 2.69, 2.781], [-1.554, 2.691, 4.677], [-0.001, -0.002, 4.677], [1.556, 2.691, 4.677], [1.55, 0.898, 5.272], [-1.55, 0.899, 5.274], [0.002, 3.584, 5.273], [0.004, 3.585, 7.17], [1.55, 0.896, 7.168], [-1.552, 0.9, 7.172], [1.559, 2.687, 7.763], [-1.554, 2.698, 7.761], [-0.003, 5.376, 7.762], [1.592, 2.708, 9.66], [-1.589, 2.717, 9.656], [-0.005, 5.334, 9.657], [-1.533, 0.926, 10.271], [0.016, 3.555, 10.279], [1.518, 0.898, 10.283], [-0.028, 1.787, 11.999], [3.036, 1.752, 12.107], [-3.129, 1.778, 12.768], [-0.826, 3.125, 14.366], [1.533, 1.774, 14.37], [3.85, 3.091, 14.342], [-3.14, 1.764, 16.028], [-0.047, 1.761, 16.504], [3.079, 1.766, 17.002], [0.76, 3.1, 18.661], [0.756, 0.433, 18.666], [-1.562, 1.772, 18.68], [3.124, 1.771, 20.238], [-3.135, 1.759, 20.784]]}}], "notes_on_the_results": {"notes": ["the search could add or remove atoms at the chemical potentials given, as if from a reservoir, and the interface energy includes what that gained; had the two crystals been their only source, with pure elements left over, the same cells would give 2.00 J/m², or less if those elements reacted in turn"]}, "run_times": ["structure search with the learned potential PET-MAD (71 atoms): 376 s on 16 vCPUs (Intel Xeon).", "r²SCAN relaxation in our DFT code (71 atoms): 211 s on 16 vCPUs (Intel Xeon).", "r²SCAN single point in our DFT code (71 atoms): 185 s on 16 vCPUs (Intel Xeon)."]}